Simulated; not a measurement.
{"series": "Cr adatoms on free-standing monolayers", "what_changes": "the monolayer", "about": "These values are gathered from the members' own records, and the series may have further members that aren't given here. A pair of members is compared in the methods that have both. The methods disagree on it if two put it in opposite orders, each by more than any stated margin, and it's otherwise too close to tell if one is within that margin. Signs are counted likewise. A percentage is null where the mean size is within the margin. Agreement between methods doesn't show that they're right.", "quantities": [{"quantity": "barrier for hopping, in the easiest direction, in eV", "methods_and_checks": ["Plane-wave PAW in the DFT code. Sites and paths were searched on a learned potential that was corrected to each member's first method, and were converged in every semilocal one, while any hybrid's values are single points. A barrier for hopping is the highest saddle on the lowest route that was found from the adatom's lowest site to a copy of it, less that site's energy. On flat faces, mostly of metals, r²SCAN+rVV10's barriers have a median error of 26% against 87 measurements, which misses our mark of 20%. Only 9 of them weren't on metals."], "members": [{"member": "graphene", "rev-vdW-DF2": 0.006, "PBEsol": 0.071}, {"member": "monolayer 1T-HfSe₂", "note": "Its own record lists a doubt.", "r²SCAN+rVV10": 0.509}, {"member": "monolayer 1T-HfS₂", "note": "Its own record lists a doubt.", "r²SCAN+rVV10": 0.554, "HSE06": 0.38}, {"member": "monolayer 1T-PtSe₂", "note": "Its own record lists a doubt.", "r²SCAN+rVV10": 0.214, "HSE06": 0.048}, {"member": "monolayer 1T-PtS₂", "note": "Its own record lists a doubt.", "r²SCAN+rVV10": 0.267, "HSE06": 0.188}, {"member": "monolayer 1T-SnS₂", "note": "Its own record lists a doubt.", "r²SCAN+rVV10": 1.249, "HSE06": 1.15}, {"member": "monolayer 1T-ZrS₂", "note": "Its own record lists a doubt.", "r²SCAN+rVV10": 0.634, "HSE06": 0.445}, {"member": "monolayer MoSe₂", "note": "Its own record lists a doubt.", "r²SCAN+rVV10": 0.222, "HSE06": 0.146}, {"member": "monolayer MoS₂", "note": "Its own record lists a doubt.", "r²SCAN+rVV10": 0.259, "HSE06": 0.178}, {"member": "monolayer MoTe₂", "note": "Its own record lists a doubt.", "r²SCAN+rVV10": 0.23, "HSE06": 0.18}, {"member": "monolayer WSe₂", "note": "Its own record lists a doubt.", "r²SCAN+rVV10": 0.15, "HSE06": 0.059}, {"member": "monolayer WS₂", "note": "Its own record lists a doubt.", "r²SCAN+rVV10": 0.185, "HSE06": 0.08}, {"member": "monolayer h-BN", "note": "Its own record lists a doubt.", "r²SCAN+rVV10": 0.022, "rev-vdW-DF2": 0.012, "PBEsol": 0.029, "HSE06": 0.007}]}, {"quantity": "adsorption energy, in eV", "methods_and_checks": ["Plane-wave PAW in the DFT code. Sites and paths were searched on a learned potential that was corrected to each member's first method, and were converged in every semilocal one, while any hybrid's values are single points. An adsorption energy is from the clean slab and the free atom, and is negative where the atom binds. Against 26 measured adsorption energies of metal atoms, nearly all on metals, r²SCAN+rVV10's median error is 26% (0.53 eV; always guessing the measured median gives 15%), and it binds too strongly in 21. That misses our mark of 10%."], "members": [{"member": "graphene", "r²SCAN+rVV10": -0.412, "rev-vdW-DF2": -0.424, "PBEsol": -0.519}, {"member": "monolayer 1T-HfSe₂", "note": "Its own record lists a doubt.", "r²SCAN+rVV10": -2.209, "HSE06+D3(BJ)": -2.195}, {"member": "monolayer 1T-HfS₂", "note": "Its own record lists a doubt.", "r²SCAN+rVV10": -2.424, "HSE06+D3(BJ)": -2.315}, {"member": "monolayer 1T-PtSe₂", "note": "Its own record lists a doubt.", "r²SCAN+rVV10": -1.681, "HSE06+D3(BJ)": -1.572}, {"member": "monolayer 1T-PtS₂", "note": "Its own record lists a doubt.", "r²SCAN+rVV10": -1.912, "HSE06+D3(BJ)": -1.798}, {"member": "monolayer 1T-SnS₂", "note": "Its own record lists a doubt.", "r²SCAN+rVV10": -3.204, "HSE06+D3(BJ)": -3.04}, {"member": "monolayer 1T-ZrS₂", "note": "Its own record lists a doubt.", "r²SCAN+rVV10": -2.808, "HSE06+D3(BJ)": -2.648}, {"member": "monolayer MoSe₂", "note": "Its own record lists a doubt.", "r²SCAN+rVV10": -1.152, "HSE06+D3(BJ)": -1.216}, {"member": "monolayer MoS₂", "note": "Its own record lists a doubt.", "r²SCAN+rVV10": -1.37, "HSE06+D3(BJ)": -1.368}, {"member": "monolayer MoTe₂", "note": "Its own record lists a doubt.", "r²SCAN+rVV10": -1.127}, {"member": "monolayer WSe₂", "note": "Its own record lists a doubt.", "r²SCAN+rVV10": -0.885, "HSE06+D3(BJ)": -0.951}, {"member": "monolayer WS₂", "note": "Its own record lists a doubt.", "r²SCAN+rVV10": -1.039, "HSE06+D3(BJ)": -1.033}, {"member": "monolayer h-BN", "note": "Its own record lists a doubt.", "r²SCAN+rVV10": -0.255, "rev-vdW-DF2": -0.246, "PBEsol": -0.204, "HSE06+D3(BJ)": -0.337}]}]}